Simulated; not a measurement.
{"formula": "TlAsF6", "space_group": "R-3", "property": "dielectric response", "method": {"name": "r²SCAN perturbation theory, at 0 K", "program": "dft", "known_error": "In our tests against measurements, in r²SCAN, electronic permittivities of main-group and closed-shell compounds were typically 4% too high (65 crystals), and static ones under 20 were 4% off (85, mostly measured at room temperature)."}, "notes": ["The indices and the reflectance, at normal incidence, hold well below the gap and above the vibrations, and the polarisability is by Clausius and Mossotti's relation. A single permittivity is a mean over directions, and the single index and the reflectance follow from the mean electronic permittivity. The principal indices are listed lowest first, and the birefringence is their spread.", "Tensors have x along a and y in the plane of a and b, and a Born tensor is that of the atom at its site's listed position, with a row for each direction of the field.", "The listed frequencies are harmonic, at Γ and transverse, with each degenerate set given once. Stability away from Γ wasn't calculated.", "The values leave out spin–orbit coupling.", "The remaining notes are on the crystal's structure and ground state.", "Without spin–orbit coupling, the gap in r²SCAN of a halide of Tl or Pb is typically about 10% too narrow.", "With spin–orbit coupling a gap in r²SCAN is usually too narrow, so it needn't be nearer the real one than the gap without."], "structure": {"cell": {"a": 7.471, "c": 7.524}, "sites": [["Tl", "3a", 0, 0, 0], ["As", "3b", 0, 0, 0.5], ["F", "18f", 0.0585, 0.2118, 0.635]], "relaxed_in": "r²SCAN", "starting_structure": "a calculated one from the Materials Project"}, "values": {"static_permittivity": 9.02, "electronic_permittivity": 2.37, "ionic_permittivity": 6.65, "refractive_index": 1.54, "principal_refractive_indices": [1.532, 1.532, 1.553], "birefringence": 0.022, "reflectance_below_the_gap": 0.045, "electronic_polarisability_Å3_per_formula_unit": 9.07, "static_permittivity_tensor": [[9.28, 0, 0], [0, 9.28, 0], [0, 0, 8.5]], "electronic_permittivity_tensor": [[2.35, 0, 0], [0, 2.35, 0], [0, 0, 2.41]], "born_charges_e": [{"site": "Tl", "mean": 1.68, "tensor": [[1.66, -0.03, 0], [0.03, 1.66, 0], [0, 0, 1.7]]}, {"site": "As", "mean": 4.16, "tensor": [[3.99, 0.16, 0], [-0.16, 3.99, 0], [0, 0, 4.5]]}, {"site": "F", "mean": -0.97, "tensor": [[-0.63, 0.08, 0.05], [0.12, -1.26, -0.27], [0.06, -0.28, -1.03]]}], "infrared_active_frequencies_cm-1": [46, 59, 235, 240, 369, 376, 663, 665], "permittivity_that_each_adds": [4.12, 1.71, 0.0, 0.01, 0.26, 0.2, 0.24, 0.12], "other_optical_frequencies_cm-1": [71, 79, 357, 360, 554, 662], "highest_polar_longitudinal_frequency_cm-1": 719}, "ground_state": {"method": "r²SCAN", "program": "dft", "energy_above_hull_meV_per_atom": 0, "magnetic_order": "none"}, "notes_on_the_results": {"notes": ["Of the 6.65 that the ions add to the mean permittivity, 4.12 comes from the vibration at 46 cm⁻¹ (kinetic energy 48% Tl, 33% F and 19% As) and 1.71 from that at 59 cm⁻¹ (48% Tl, 35% F and 17% As). The polar vibrations' mean frequency, weighted by what each adds and taken over inverse squares, is 53 cm⁻¹.", "The lowest optical vibration's kinetic energy is 48% Tl, 33% F and 19% As, and the highest one's 72% F and 28% As.", "The structure's symmetry forbids piezoelectricity."]}, "run_times": {"this_property": ["r²SCAN DFPT Γ-point phonons, permittivity and Born charges with their ground state (8 atoms, 81 k-points, further k-points of its own for the field's response): 16 s on 16 vCPUs (AMD EPYC)."]}}